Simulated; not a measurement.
{"property": "capture of carriers at a defect's level", "host": "bulk 2H-WS₂", "formula": "WS2", "space_group": "P6_3/mmc", "defect": "C on a site of S", "symbol": "C_S", "level": "(0/-1)", "series": ["Capture at the levels of C_S in bulk 2H-WS₂", "Capture at the (0/-1) level of C_S in bulk 2H-WS₂, alone and with a neighbouring defect", "Capture at the (0/-1) level of defects on a site of S in bulk 2H-WS₂", "Capture at the (0/-1) level of C on an anion's site, in several hosts"], "method": "Every value is calculated by DFT, and not measured, in our plane-wave PAW DFT code. Each is under its method's name: the screened hybrid HSE06; DD-r²SCAN, which is r²SCAN with a share of 1/ε∞ = 0.092 of unscreened exact exchange; the middle-range hybrid HISS; or plain r²SCAN, whose gap is too narrow. The cell has 120 sites, on the measured lattice (Schutte et al., Journal of Solid State Chemistry, 1987, doi:10.1016/0022-4596(87)90057-0), with one mean-value k-point and smooth cutoffs centred on 390 eV (HSE06, DD-r²SCAN, HISS and r²SCAN). Each charge's start came from a search of many sites, shapes and spins in r²SCAN and HSE06, on an earlier build. HSE06 relaxed those starts. To find two states that a downhill path joins, one charge's structure is then given the other charge and relaxed. Each method relaxed both states at those spins, and followed each along the line through the minima, with closed shells kept unpolarised. Lower electronic states were searched for at both minima's structures, and not at the other points. The points take a looser SCF tolerance than the default, which moved a test's energy by under 0.2 meV. Where the carrier leaves its orbital on the defect, the difference of the two curves is extended as a straight line. Levels have Kumagai and Oba's correction (Phys. Rev. B 89, 195205), and count from that method's own band edges. Cross-sections follow Alkauskas, Yan and Van de Walle (Phys. Rev. B 90, 075202), on each method's anharmonic curves. All take HSE06's electron–phonon coupling with the bands within 26 meV of the edge, uncorrected for the cell's charge, and a point charge's Sommerfeld factor at HSE06's harmonic mean mass. That analysis is by our own code. There is no spin–orbit coupling, dispersion term, vibrational entropy or narrowing of the gap by vibrations.", "lab_check": {"result": "This kind missed most of the marks that were set before it was compared with measurements. Only its levels passed. The figures are HSE06's, mostly for Si, Ge and GaN, and no gate oxide or silicon nitride was checked.", "levels": "Passed in HSE06 and DD-r²SCAN, and missed in the other two. 55 of 57 were found, and missed by 0.13 eV on average (10% of the gap), and by up to 0.67. DD-r²SCAN's missed by 0.13, HISS's by 0.18 and r²SCAN's by 0.28. Differences within a host missed by 0.14 eV, which is 90% of their mean size, though those over 0.2 eV had the right sign in 93% of pairs. The only three in oxides (Ga₂O₃ and ZnO) were all about 0.4 eV too shallow (34 to 71% of their depth). HSE06's gaps of GaN and AlN are 8% too narrow, and the other hybrids' 5 to 16% too wide. Oxides' gaps may be further off.", "relaxation_energies": "Missed. 20 were too large by 0.17 eV on average (53% of the measured mean), as an offset and not a factor, and the other hybrids' were larger still. In GaN about 0.07 eV of that comes from how the measured ones are defined. Changes within a host were good to 28%, and those over 0.1 eV had the right sign in 96% of pairs. Ten phonon energies were 37% too low, largely as they leave out the ions beyond the cell.", "light": "Missed. All 16 energies were too low, by 0.45 eV on average (17%; DD-r²SCAN's missed by 12% and HISS's by 11%) and by up to 1.3 in ZnO, though changes over 0.2 eV within a host all had the right sign. Ten widths in GaN were within 11% on average, but their order was unreliable.", "cross_sections": "Missed badly. 30 of 44 got a value. The 16 that release under three times their relaxation energy were off by a median factor of 10, and by up to 10⁵. The other 14 were off by a median factor of about 6,000, and by up to 10¹⁰ or more, nearly all too low, as were all 7 at attractive centres.", "barriers": "Missed. The cross-sections' own had a value for only 11, which missed by 0.02 eV on average, or as much as their size. Of the 16 classical barriers on the curves, 8 were under 0.1 eV, and the rest were 0.12 to 2.3 eV. So a high barrier or a small cross-section here doesn't show that the real capture is slow."}, "known_error": "A random sample, of 69 levels of 25 defects, was repeated in HSE06 in a cell about twice as large, at one k-point. In gaps over 2 eV the levels moved by 0.3% of the gap on average, the relaxation energies by 1.5% of their mean and the barriers by 5% of theirs. In narrower gaps those were 1.3%, 7% and 27%, the last mostly in a few cases. Cross-sections typically moved under twofold, but at worst by over 10⁵ (in Ge). By the later, fuller set of those repeats, about one in nine distances between the minima, and one in seven Huang–Rhys factors, moved by 10% or more. Searching 26 crossings in all coordinates changed their barriers by about 20% of their mean, and lowered 5 by over 0.1 eV. In a small cell, VASP's HSE06 repeated 172 sums of the two relaxation energies to 0.3% of their mean in the wider gaps, and to 0.5% in the narrower. In one more it ended in another electronic state, and was 55% higher. A barrier that rests on an extended curve is rough. Searching 61 defects again, with three times the random moves, found a lower state at 7 of their 183 stable charges (4%).", "definitions": "Q is the mass-weighted distance along the straight line from the higher charge's minimum (x = 0) to the lower's (x = 1). A charge's relaxation energy is its energy at the other's structure above its own minimum. Its phonon energy is from the cell's curvature along Q about that minimum, and its Huang–Rhys factor counts the phonons in its relaxation. A barrier on the curves is the least classical energy at which the two states meet, with the carrier at its band's edge. Tunnelling or a crossing off the line can make a real activation energy far lower, and a repulsive centre's field adds to it. Marcus's is (released − λ)²/4λ, for the mean relaxation energy λ, where the two are within twofold. A capture is inverted if it releases more than the final charge's relaxation energy. Light's energies are vertical ones, between the level and that band's edge. They're given where they lie in the gap and both charges keep the carrier on the defect, and don't show that it glows. A width is at half height, for a Gaussian. It takes one vibration along the line for all those in the cell, and so is narrower than they would give wherever soft and stiff ones both take part. A cross-section is for direct capture by many phonons alone, into one final structure, and is the coefficient over √(3kT/m), with the density-of-states mass. It leaves out capture through excited or hydrogen-like states, other vibrations, Auger capture and light, so a real one can be far larger. The carrier is taken to be in its band, though many oxides trap holes by themselves. A host's atom between the sites, with an empty site beside it, has sometimes just swung aside by about 1 Å, with its bonds whole. A small v is a vacancy.", "band_gap_eV": {"HSE06": 1.51, "DD-r²SCAN": 1.51, "HISS": 1.65, "r²SCAN": 1.09}, "level_above_valence_band_eV": {"HSE06": 0.51, "DD-r²SCAN": 0.49, "HISS": 0.44, "r²SCAN": 0.35}, "distance_between_the_minima_u½Å": {"HSE06": 0.92, "DD-r²SCAN": 0.81, "HISS": 1.0, "r²SCAN": 0.73}, "longest_move_of_an_atom_Å": {"HSE06": 0.11, "DD-r²SCAN": 0.1, "HISS": 0.12, "r²SCAN": 0.09}, "states": [{"charge": 0, "net_spin_μB": 0, "structure_in_HSE06": "One C lies 0.67 Å from a 3-fold site of S, with 3 W at 2.02 Å and 1 S at 2.57 Å.", "relaxation_energy_eV": {"HSE06": 0.09, "DD-r²SCAN": 0.08, "HISS": 0.11, "r²SCAN": 0.06}, "phonon_energy_meV": {"HSE06": 29, "DD-r²SCAN": 31, "HISS": 30, "r²SCAN": 31}, "Huang_Rhys_factor": {"HSE06": 3.1, "DD-r²SCAN": 2.6, "HISS": 3.8, "r²SCAN": 2.0}}, {"charge": -1, "net_spin_μB": 1, "structure_in_HSE06": "One C lies 0.55 Å from a 3-fold site of S, with 3 W at 2.05 Å.", "relaxation_energy_eV": {"HSE06": 0.1, "DD-r²SCAN": 0.09, "HISS": 0.13, "r²SCAN": 0.07}, "phonon_energy_meV": {"HSE06": 33, "DD-r²SCAN": 34, "HISS": 34, "r²SCAN": 33}, "Huang_Rhys_factor": {"HSE06": 3.2, "DD-r²SCAN": 2.6, "HISS": 4.0, "r²SCAN": 2.0}}], "electron_capture": {"reaction": "C_S(0) + e⁻ → C_S(-1)", "centre": "neutral", "energy_released_eV": {"HSE06": 1.01, "DD-r²SCAN": 1.02, "HISS": 1.2, "r²SCAN": 0.74}, "barrier_rests_on_an_extended_curve_in": "HSE06, DD-r²SCAN, HISS and r²SCAN", "barrier_on_the_curves_eV": {"HSE06": 0.79, "DD-r²SCAN": 1.24, "HISS": 0.75, "r²SCAN": 1.03}, "Marcus's_barrier_eV": {"HSE06": 2.14, "DD-r²SCAN": "over 2.5", "HISS": 2.35, "r²SCAN": 1.79}, "emitted_light_eV": {"HSE06": 0.9, "DD-r²SCAN": 0.93, "HISS": 1.07, "r²SCAN": 0.68}, "its_width_at_0_K_eV": {"HSE06": 0.14, "DD-r²SCAN": 0.13, "HISS": 0.17, "r²SCAN": 0.11}, "absorbed_light_that_frees_the_carrier_eV": {"HSE06": 1.1, "DD-r²SCAN": 1.1, "HISS": 1.32, "r²SCAN": 0.8}, "doubts_on_the_cross_section": "In HSE06 the capture releases over three times its relaxation energy, where one vibration gives far too little, and other routes usually take over.", "direct_multiphonon_cross_section_at_300_K_cm²": {"HSE06": 2e-24, "DD-r²SCAN": "under 1e-24", "HISS": 1.9e-24, "r²SCAN": 1.5e-24}, "in_HSE06": {"coupling_eV_per_u½Å": 0.028, "coupling_taken_at": "C_S(-1)", "Sommerfeld_factor_at_300_K": 1.0, "coefficient_at_300_K_cm³_per_s": 3.3e-17, "cross_section_cm²": {"150 K": "under 1e-24", "450 K": 5e-22}}}, "hole_capture": {"reaction": "C_S(-1) + h⁺ → C_S(0)", "centre": "attractive", "energy_released_eV": {"HSE06": 0.51, "DD-r²SCAN": 0.49, "HISS": 0.44, "r²SCAN": 0.35}, "barrier_rests_on_an_extended_curve_in": "HSE06 and DD-r²SCAN", "barrier_on_the_curves_eV": {"HSE06": 0.84, "DD-r²SCAN": 0.89, "HISS": 0.36, "r²SCAN": 0.52}, "Marcus's_barrier_eV": {"HSE06": 0.43, "DD-r²SCAN": 0.48, "HISS": 0.21, "r²SCAN": 0.31}, "emitted_light_eV": {"HSE06": 0.42, "DD-r²SCAN": 0.41, "HISS": 0.33, "r²SCAN": 0.28}, "its_width_at_0_K_eV": {"HSE06": 0.12, "DD-r²SCAN": 0.12, "HISS": 0.14, "r²SCAN": 0.1}, "absorbed_light_that_frees_the_carrier_eV": {"HSE06": 0.61, "DD-r²SCAN": 0.58, "HISS": 0.58, "r²SCAN": 0.41}, "doubts_on_the_cross_section": "In HSE06 the capture releases over three times its relaxation energy, where one vibration gives far too little, and other routes usually take over. An attractive centre often captures much faster through its hydrogen-like states.", "direct_multiphonon_cross_section_at_300_K_cm²": {"HSE06": 8e-18, "DD-r²SCAN": 1e-17, "HISS": 2.1e-15, "r²SCAN": 7.9e-16}, "its_range_among_the_hybrids_in_decades": 2.4, "in_HSE06": {"coupling_eV_per_u½Å": 0.099, "coupling_taken_at": "C_S(0)", "Sommerfeld_factor_at_300_K": 12.0, "coefficient_at_300_K_cm³_per_s": 1.2e-10, "cross_section_cm²": {"150 K": 1.6e-18, "450 K": 3.8e-17}, "its_activation_energy_near_300_K_eV": 0.09}}, "agreement_between_methods": {"the_level_lies": {"in the gap's lower half": "HSE06, DD-r²SCAN, HISS and r²SCAN"}, "the_lower_barrier_on_the_curves_is": {"the electron's": "HSE06", "the hole's": "DD-r²SCAN, HISS and r²SCAN"}, "the_electron's_capture_is": {"inverted": "HSE06, DD-r²SCAN, HISS and r²SCAN"}, "the_hole's_capture_is": {"inverted": "HSE06, DD-r²SCAN, HISS and r²SCAN"}, "range_of_λ_among_the_hybrids_as_percent_of_its_mean": 39}, "atoms_in_HSE06": {"orbital_that_takes_the_carrier": "By Löwdin's projections at x = 0.5 and one k-point, which can make like atoms differ, it has 35% on C1 (mostly p), and 8% on the half of the atoms that is furthest from the defect.", "bonds_and_near_distances_that_change_most_Å_from_0_to_-1": ["W2–C1 2.016 → 2.048", "W1–C1 2.016 → 2.047", "W3–C1 2.017 → 2.047", "S1–W2 2.426 → 2.411", "W1–S1 2.426 → 2.411", "S1–W3 2.425 → 2.411"], "columns": "atom | place at x = 0, in Å from the defect's middle | move to x = 1, in Å | moments at x = 0 and 1, in μB | Bader charges likewise", "nearest_atoms": ["C1 | 0.00 0.00 0.00 | 0.00 0.00 0.11 | 0.00 0.47 | -1.04 -1.08", "W1 | 1.55 -0.90 -0.93 | -0.02 0.01 0.00 | 0.00 0.00 | 1.55 1.54", "W2 | -1.55 -0.89 -0.93 | 0.02 0.01 0.00 | 0.00 0.00 | 1.54 1.54", "W3 | 0.00 1.79 -0.93 | 0.00 -0.03 0.00 | 0.00 0.00 | 1.55 1.54", "S1 | 0.00 0.00 -2.57 | 0.00 0.00 -0.01 | 0.00 0.05 | -0.66 -0.72"]}, "curves_in_HSE06": {"columns": "x | Q in u½Å | the cell's energy in eV above its own minimum, of C_S(0) | of C_S(-1). Brackets mark a point that the curve leaves out, as one charge's electrons are changing their state there or before it, and a dash one that wasn't obtained.", "points": ["-6.89 | -6.30 | 2.765 | –", "-4.72 | -4.32 | 1.350 | (2.529)", "-2.81 | -2.57 | 0.551 | 1.364", "-1.26 | -1.16 | 0.127 | 0.514", "0.00 | 0.00 | 0.000 | 0.104", "0.25 | 0.23 | 0.005 | 0.059", "0.50 | 0.46 | 0.022 | 0.026", "0.75 | 0.69 | 0.050 | 0.007", "1.00 | 0.92 | 0.089 | 0.000", "2.15 | 1.97 | 0.428 | 0.143", "3.35 | 3.07 | 1.055 | 0.601", "4.58 | 4.19 | (1.963) | 1.393", "5.91 | 5.41 | (3.187) | 2.580"]}, "host_crystal": {"primitive_cell_Å": ["3.1530 0.0000 0.0000", "-1.5765 2.7306 0.0000", "0.0000 0.0000 12.3230"], "supercell_matrix": [[0, -4, 0], [1, 0, 1], [-5, -3, 0]], "nearest_image_Å": 12.6, "means_over_directions_in_r²SCAN": {"optical_permittivity": 10.84, "static_permittivity": 10.9}, "masses_of_one_band_and_valley_in_HSE06": {"electron": {"density_of_states": 0.49, "harmonic_mean": 0.48}, "hole": {"density_of_states": 0.6, "harmonic_mean": 0.59}}}, "run_times": ["HSE06 relaxation and search for lower electronic states in our DFT code, 3 runs (120 atoms): 22 to 24 s each on one H100.", "HSE06 in our DFT code: both charges' relaxations, the points of both curves, and the searches for lower electronic states (120 atoms): 146 s on one H100.", "HSE06 relaxation of the perfect supercell, and band edges in the primitive cell, in our DFT code (120 atoms): 14 s on one H100.", "HSE06 electron–phonon couplings with the band edges in our DFT code (120 atoms): 141 s on one H100.", "DD-r²SCAN in our DFT code: both charges' relaxations, the points of both curves, and the searches for lower electronic states (120 atoms): 152 s on one H100.", "DD-r²SCAN relaxation of the perfect supercell, and band edges in the primitive cell, in our DFT code (120 atoms): 14 s on one H100.", "HISS in our DFT code: both charges' relaxations, the points of both curves, and the searches for lower electronic states (120 atoms): 188 s on one H100.", "HISS relaxation of the perfect supercell, and band edges in the primitive cell, in our DFT code (120 atoms): 60 s on one H100.", "r²SCAN in our DFT code: both charges' relaxations, the points of both curves, and the searches for lower electronic states (120 atoms): 635 s on 32 vCPUs (AMD EPYC 9755).", "r²SCAN relaxation of the perfect supercell, and band edges in the primitive cell, in our DFT code (120 atoms): 17 s on 32 vCPUs (AMD EPYC 9755)."]}